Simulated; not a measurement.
{"formula": "CoPd8", "space_group": "I4/mmm", "property": "core-level shift in X-ray photoemission", "of": {"line": "Co 2p", "reference": "CoTe₂, in space group 164"}, "method": {"name": "r²SCAN without spin–orbit coupling, with a core electron lifted to the Fermi level on one atom in a supercell of 27 atoms, and the valence electrons relaxed (ΔSCF). Our own script subtracts the reference crystal's result", "program": "VASP 6.6.1", "known_error": "Our only tests on magnets were ten lines of Fe, Co, Ni, NiO, Co₃Sn₂S₂, CuBi₂O₄ and VN (to which r²SCAN gives moments), of which divalent Cu's lay 1.5 eV below the measured one, and the others from 0.7 below to 0.4 above, while in ionic oxides without moments most lines were about 1 eV too high."}, "notes": ["A positive shift is a higher binding energy than the reference's. The initial-state part is from the level's depth in the ground state, and the screening part is positive where the hole is screened less well than in the reference. Satellites, vibrations and surfaces are left out.", "The level's depth is from the crystal's own cell, and the screening part from two runs of the supercell with the same settings, with the hole and without. There the hole's atom is a species of its own, and the others may have softer PAW files.", "The reference was calculated at its structure as relaxed in r²SCAN+rVV10.", "The remaining notes are on the crystal's structure and ground state.", "r²SCAN can give a metal moments that are too large, or that the real one lacks, and can choose the wrong order."], "caution": "Some of these results are doubtful; see the notes after them.", "values": {"binding_energy_from_the_fermi_level_eV": 778.69, "binding_energy_shift_eV": 0.63, "initial_state_part_eV": 1.0, "screening_part_eV": -0.38, "counted_from": "the Fermi level", "reference_counted_from": "the Fermi level"}, "structure": {"cell": {"a": 8.248, "c": 3.873}, "sites": [["Co", "2a", 0, 0, 0], ["Pd", "8h", 0.3368, 0.3368, 0], ["Pd", "8i", 0.3296, 0, 0]], "relaxed_in": "r²SCAN", "starting_structure": "a calculated one from the Open Quantum Materials Database"}, "ground_state": {"method": "r²SCAN", "program": "our DFT code", "energy_above_hull_meV_per_atom": 0, "magnetic_order": "ferromagnetic"}, "notes_on_the_results": {"notes": ["The spins were started in the crystal's ferromagnetic order. The reference, CoTe₂, is calculated with no moments allowed, so any shift includes what the moments themselves do. The calculated moment on Co, if it is real, would split the line into a multiplet. That is left out, since the level is averaged over both spins, so a spectrum's tallest peak may lie elsewhere. The hole changes its atom's valence moment from 2.4 to 1.1 μB. A real line then has satellites, and this is the energy of its best screened part."]}, "run_times": {"this_property": ["VASP, r²SCAN ground state with its core levels, 2 runs: 1.9 min (3 atoms, 3,600 k-points) and 42 min (9 atoms, 648 k-points, spin-polarised) on 16 vCPUs.", "VASP, r²SCAN ΔSCF core-level binding energy from a ground state and a core-hole run, 2 runs: 18 min (54 atoms, 25 k-points) and 86 min (27 atoms, 75 k-points, spin-polarised) on 16 vCPUs (AMD EPYC).", "Together these used 39 vCPU-hours.", "Its runs, timed or not, include those on its reference."]}}